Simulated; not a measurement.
{"formula": "Sc6PtP2Se3", "space_group": "C2/m", "property": "orbital make-up of the electronic states", "method": {"name": "r²SCAN, with Löwdin's projections of the states", "program": "our DFT code", "known_error": "In our tests on 61 crystals, our DFT code and VASP agreed within 0.05 eV on a centre and 1 point on a share nine times in ten, but another choice of orbitals often changes a share by 10 to 60% of itself, and typically moves a centre by 0.1 eV, or by 0.3 for an early metal's d and 0.7 for a metal's p."}, "notes": ["Our DFT code projects the states on free atoms' orbitals, made orthogonal by Löwdin's method, and our own script averages over energy, so counts and shares are approximate.", "A shell's centre is the mean energy of the middle 80% of its filled states, over all its element's atoms, and its marks are the means around their 10% and 90% points. Its count includes its share of the bonds, so a formally empty shell has one too.", "Energies are from the Fermi level, and states are counted down to −12 eV, or −17 for Sc 3d, P 3p and Se 4p. A shell may have gaps between its marks, so its centre is a mean and needn't be a level. Weight in a distant band can pull a mark far out, and the centre too.", "Densities of states are of both spins, and are converged to about 5%, except beside narrow peaks and in dips. Those at the Fermi level are averaged over about 0.1 eV, so beside a steep edge they take in its tail.", "The rest of the states lies in shells that aren't named, such as most elements' outer s, or in no orbital, as between the atoms. Most metals' empty p shells aren't projected on, so their neighbours' counts and shares take in part of that weight.", "The d shell of Sc is wide enough to take in part of the neighbours' states, so its weight in the filled states and at the Fermi level can be too high.", "These states are calculated without spin–orbit coupling, which would split Pt 5d and Se 4p."], "values": {"filled_shells": {"Sc 3d": {"electrons_per_atom": 1.9, "centre_eV": -3.04, "lower_mark_eV": -7.4, "upper_mark_eV": -0.2}, "Pt 5d": {"electrons_per_atom": 9.0, "centre_eV": -3.81, "lower_mark_eV": -4.6, "upper_mark_eV": -2.9}, "P 3p": {"electrons_per_atom": 4.1, "centre_eV": -3.4, "lower_mark_eV": -5.2, "upper_mark_eV": -2.4}, "Se 4p": {"electrons_per_atom": 4.8, "centre_eV": -4.56, "lower_mark_eV": -5.9, "upper_mark_eV": -3.1}}, "states_at_the_fermi_level_per_eV_per_atom": 0.51, "mean_states_per_eV_per_atom_in_ranges_from_the_fermi_level": {"−1.5 to 0 eV": 0.22, "−0.3 to 0 eV": 0.48, "0 to 0.3 eV": 0.51, "0 to 1.5 eV": 0.62}, "shares_at_the_fermi_level_percent": {"Sc 3d": 78, "Se 4p": 4, "P 3p": 2, "Pt 5d": 2, "the rest": 15}, "states_at_the_fermi_level_per_eV_per_atom_of_its_element": {"Sc 3d": 0.8, "Pt 5d": 0.1, "P 3p": 0.055, "Se 4p": 0.075}}, "structure": {"cell": {"a": 16.805, "b": 3.792, "c": 7.728, "beta": 103.66}, "sites": [["Sc", "4i", 0.1655, 0, 0.0978], ["Sc", "4i", 0.1726, 0, 0.5716], ["Sc", "4i", 0.4947, 0, 0.7577], ["Pt", "2a", 0, 0, 0], ["P", "4i", 0.3327, 0, 0.6646], ["Se", "2c", 0, 0, 0.5], ["Se", "4i", 0.3324, 0, 0.168]], "relaxed_in": "r²SCAN", "starting_structure": "a calculated one from the Alexandria database"}, "ground_state": {"method": "r²SCAN", "program": "our DFT code", "energy_above_hull_meV_per_atom": 66, "magnetic_order": "none"}, "notes_on_the_results": {"notes": ["Within 1.5 eV of the Fermi level the density of states, per eV and atom and averaged over about 0.1 eV, is highest (1.26) at the upper end of that range. Unaveraged, it is under 0.002, as in a gap or a very light band, from about −1.68 to −0.98 eV."]}, "run_times": {"this_property": ["Our DFT code, r²SCAN single point with density of states (12 atoms, 500 k-points, 2,916-point k-mesh for the density of states): 82 s on 16 vCPUs (AMD EPYC)."]}}